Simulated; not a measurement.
{"material": "amorphous Si₅₇Ca₄₃ oxynitride with 31% N", "family": "silicate glasses and oxynitrides", "design": {"base": "Si", "second": "Ca", "second_percent": 43, "third": null, "third_percent": 0, "fourth": null, "fourth_percent": 0, "nitrogen": 31}, "nominal_atomic_percent": {"Ca": 18.23, "N": 17.86, "O": 39.75, "Si": 24.16}, "method": "One cell of this glass, which learned potentials quenched from the melt and DFT then relaxed. One cell's values scatter about the glass's. Springs kept the hot anions from pairing. So fast a quench leaves more disorder than a real glass has, and the composition may really crystallise or unmix. VASP then calculated the cells in r²SCAN+rVV10 at one k-point, without spin. A cell counts as relaxed if no force is over 0.15 eV/Å. A learned potential proposes how the ions follow a strain or a field, and directions in which it slides are pinned. That can leave one cell's modulus a fifth too high. The moduli are Voigt's averages, an upper bound. Neighbours are counted within 1.32 times the cation's usual distance to its three nearest anions, and their means are over the cations. The mean bond length averages each kind of bond's median. The formation energy is from the elements' crystals and molecules, whose runs had their own cutoff and k-meshes, with no correction. The electrons' responses are plain r²SCAN's. The spectrum is of independent electrons on a finer mesh, with the empty bands raised by HSE06's shift. Tauc's line is fitted where α is 30,000 to 200,000 per cm, and no gap is given where it ends well below the cells' lowest transitions. The index is at 633 nm, from ε∞ in a finite field, with that spectrum's dispersion.", "check_against_measurements": {"summary": "Against measurements on dense films and bulk glasses of oxides and oxynitrides, this method's mean error, and its root-mean-square error in a change, were: density 1% low and 5% (45 cases); Young's modulus 18% low and 21% (29 cases); index 1% high and 3% (34 cases); dielectric constant κ 3% low and 37% (76 cases); Tauc gap 13% low and 23% (31 cases, and 1 with no value). Over amorphous materials of all sorts, they were 1% high and 2% for 50 bond lengths, and 1% high and 13% for 53 coordination numbers. No formation energy or thermal conductivity was compared.", "properties": {"density": {"bar": "met", "least_change_taken_as_resolved": "12%"}, "Young's modulus": {"bar": "missed, with an error in a change of 21% (23% among films), against a bar of 11% and 64% for predicting no change", "least_change_taken_as_resolved": "26%"}, "refractive index": {"bar": "missed, with an error in a change of 4.1% among films, against a bar of 3.5% and 19% for predicting no change", "least_change_taken_as_resolved": "7%"}, "dielectric constant κ": {"bar": "missed, with an error in a change of 37% (45% among films), against a bar of 15% and 90% for predicting no change", "least_change_taken_as_resolved": "57%"}, "Tauc gap": {"bar": "missed, with an error in a change of 23%, against a bar of 9% and 39% for predicting no change", "least_change_taken_as_resolved": "26%"}, "mean bond length": {"bar": "missed, with an error in a change of 2.7% among films, against a bar of 2% and 22% for predicting no change", "least_change_taken_as_resolved": "4%"}, "mean coordination number": {"bar": "missed, with an error in a change of 13% (15% among films), against a bar of 10% and 69% for predicting no change", "least_change_taken_as_resolved": "17%"}}}, "atoms_in_the_cell": {"Ca": 18, "N": 18, "O": 39, "Si": 24}, "density_g_per_cm3": 2.938, "youngs_modulus_gpa": 107.282, "mean_coordination": 4.929, "mean_bond_length_angstrom": 2.09, "formation_energy_ev_per_atom": -2.556, "static_dielectric_constant": 10.468, "refractive_index": 1.796, "tauc_gap_ev": 4.789, "bulk_modulus_gpa": 69.247, "shear_modulus_gpa": 43.196, "electronic_dielectric_constant": 3.144, "hse06_gap_between_levels_at_gamma_ev": 4.145, "failures": [], "structure_from_the_learned_potential": {"cubic_cell_side_angstrom": 10.895, "positions_angstrom": {"Ca": [[10.411, 4.563, 2.064], [5.594, 9.705, 6.845], [1.696, 9.264, 4.931], [8.472, 0.816, 7.765], [0.747, 7.671, 8.997], [0.135, 3.214, 7.666], [10.038, 1.157, 2.583], [10.704, 6.146, 5.896], [3.244, 9.365, 0.057], [3.784, 3.754, 8.664], [7.142, 2.332, 2.491], [7.372, 6.374, 4.295], [8.453, 10.043, 0.739], [3.211, 7.484, 2.905], [7.644, 4.215, 7.507], [7.211, 6.015, 0.274], [0.694, 1.484, 10.514], [5.657, 2.014, 5.83]], "N": [[1.527, 0.192, 6.299], [5.993, 0.903, 7.784], [4.956, 5.041, 10.267], [7.035, 8.69, 8.483], [4.835, 9.096, 2.351], [10.684, 5.401, 10.697], [8.367, 6.182, 9.092], [4.275, 3.227, 1.503], [7.108, 3.595, 0.489], [2.679, 0.852, 1.081], [4.929, 2.037, 10.322], [9.099, 3.485, 9.186], [10.003, 8.493, 2.029], [6.834, 8.385, 0.459], [1.092, 1.06, 3.615], [5.911, 10.781, 4.515], [6.784, 6.408, 6.806], [7.67, 1.102, 10.106]], "O": [[10.289, 8.588, 4.824], [10.799, 5.439, 8.092], [7.833, 2.366, 5.931], [9.576, 2.477, 0.795], [3.46, 7.906, 5.214], [2.207, 5.35, 5.49], [1.915, 4.642, 0.986], [1.563, 9.867, 8.785], [1.057, 7.172, 3.619], [3.911, 6.244, 7.247], [10.7, 10.7, 0.82], [1.614, 2.846, 5.738], [3.968, 3.454, 4.714], [10.865, 1.1, 8.431], [5.098, 5.814, 4.996], [9.537, 6.252, 3.648], [10.183, 9.874, 7.251], [3.883, 5.276, 2.9], [1.881, 3.798, 3.25], [5.291, 0.849, 1.984], [6.361, 3.951, 3.765], [1.684, 9.612, 2.372], [2.479, 5.976, 9.639], [1.629, 3.503, 9.515], [3.423, 0.05, 3.689], [9.584, 4.215, 5.981], [10.25, 1.697, 5.577], [5.371, 10.27, 9.987], [7.302, 8.646, 3.356], [8.139, 0.179, 2.969], [9.171, 3.066, 3.563], [8.147, 9.908, 5.568], [4.685, 7.771, 9.594], [1.473, 7.47, 6.798], [9.012, 7.64, 6.826], [3.565, 7.086, 0.826], [6.286, 6.585, 2.344], [5.36, 4.093, 7.057], [1.167, 8.46, 0.127]], "Si": [[4.183, 1.589, 0.964], [10.416, 7.603, 3.348], [2.793, 6.816, 6.18], [2.191, 0.298, 2.625], [9.418, 9.032, 6.11], [7.742, 7.243, 7.945], [6.216, 8.18, 2.048], [0.735, 10.725, 7.732], [1.358, 4.909, 10.336], [9.698, 5.153, 9.314], [2.395, 3.893, 4.801], [6.084, 8.742, 9.877], [3.982, 6.43, 10.353], [9.157, 2.892, 5.167], [6.043, 0.89, 9.466], [4.92, 10.553, 3.153], [5.444, 3.623, 0.164], [3.005, 4.179, 2.052], [5.33, 5.671, 6.63], [4.946, 4.591, 3.958], [7.403, 10.141, 4.07], [8.359, 2.659, 10.537], [0.951, 1.33, 5.247], [0.399, 9.232, 1.279]]}}, "structure_relaxed_by_dft": {"cubic_cell_side_angstrom": 10.868, "positions_angstrom": {"Ca": [[10.408, 4.574, 2.076], [5.56, 9.664, 6.836], [1.683, 9.257, 4.903], [8.435, 0.778, 7.756], [0.7, 7.643, 8.927], [0.131, 3.188, 7.646], [10.008, 1.151, 2.577], [10.679, 6.107, 5.873], [3.145, 9.359, 10.777], [3.787, 3.627, 8.636], [7.139, 2.339, 2.495], [7.369, 6.338, 4.316], [8.418, 10.022, 0.73], [3.197, 7.506, 2.86], [7.607, 4.203, 7.497], [7.225, 5.992, 0.29], [0.656, 1.522, 10.508], [5.61, 2.0, 5.814]], "N": [[1.57, 0.217, 6.308], [5.96, 0.905, 7.776], [4.941, 5.024, 10.215], [7.064, 8.709, 8.482], [4.857, 9.067, 2.358], [10.644, 5.364, 10.674], [8.342, 6.159, 9.072], [4.27, 3.233, 1.512], [7.096, 3.589, 0.476], [2.668, 0.858, 1.074], [4.919, 2.031, 10.306], [9.079, 3.456, 9.152], [9.951, 8.472, 2.022], [6.825, 8.346, 0.467], [1.08, 1.021, 3.616], [5.902, 10.744, 4.533], [6.748, 6.431, 6.801], [7.646, 1.089, 10.09]], "O": [[10.265, 8.575, 4.798], [10.779, 5.417, 8.074], [7.793, 2.332, 5.918], [9.546, 2.47, 0.801], [3.46, 7.924, 5.193], [2.19, 5.364, 5.467], [1.923, 4.649, 0.961], [1.644, 9.843, 8.784], [1.06, 7.156, 3.596], [3.875, 6.251, 7.232], [10.666, 10.676, 0.803], [1.6, 2.859, 5.715], [3.957, 3.462, 4.683], [10.855, 1.069, 8.439], [5.088, 5.815, 4.992], [9.526, 6.219, 3.658], [10.234, 9.799, 7.257], [3.869, 5.301, 2.889], [1.862, 3.811, 3.228], [5.276, 0.863, 2.014], [6.364, 3.953, 3.769], [1.681, 9.568, 2.326], [2.456, 5.98, 9.585], [1.633, 3.49, 9.479], [3.407, 0.017, 3.682], [9.53, 4.202, 5.985], [10.229, 1.683, 5.595], [5.35, 10.244, 9.974], [7.301, 8.605, 3.399], [8.112, 0.171, 2.966], [9.155, 3.042, 3.562], [8.166, 9.913, 5.593], [4.692, 7.754, 9.535], [1.442, 7.491, 6.747], [9.002, 7.601, 6.808], [3.544, 7.095, 0.783], [6.294, 6.544, 2.355], [5.334, 4.094, 7.045], [1.1, 8.414, 0.084]], "Si": [[4.176, 1.592, 0.977], [10.385, 7.583, 3.338], [2.776, 6.829, 6.151], [2.184, 0.281, 2.608], [9.424, 8.998, 6.111], [7.727, 7.239, 7.936], [6.226, 8.147, 2.068], [0.785, 10.693, 7.733], [1.351, 4.907, 10.289], [9.669, 5.126, 9.292], [2.384, 3.907, 4.782], [6.077, 8.723, 9.861], [3.967, 6.415, 10.29], [9.124, 2.868, 5.169], [6.02, 0.886, 9.459], [4.916, 10.516, 3.163], [5.43, 3.62, 0.165], [3.001, 4.197, 2.038], [5.299, 5.68, 6.631], [4.942, 4.608, 3.935], [7.397, 10.112, 4.093], [8.335, 2.648, 10.507], [0.964, 1.33, 5.243], [0.375, 9.194, 1.262]]}}, "run_times": ["melt and quench on the learned potential PET-MAD-S 1.6 (with VASP's single points, to correct its pressure), 4 runs (99 to 102 atoms): 4,793 to 5,213 s each on 4 vCPUs (AMD EPYC).", "r²SCAN+rVV10 relaxation in VASP, 6 runs (99 to 102 atoms): 260 to 589 s each on 16 vCPUs (AMD EPYC, Intel Xeon).", "r²SCAN response to a field in VASP, 4 runs (99 to 102 atoms): 984 to 2,523 s each on 16 vCPUs (AMD EPYC).", "r²SCAN+rVV10 force constants in VASP, 4 runs (99 to 102 atoms): 506 to 829 s each on 16 vCPUs (AMD EPYC, Intel Xeon).", "r²SCAN+rVV10 elastic constants in VASP, 6 runs (99 to 102 atoms): 674 to 852 s each on 16 vCPUs (AMD EPYC, Intel Xeon).", "HSE06 levels in VASP, 4 runs (99 to 102 atoms): 116 to 214 s each on 16 vCPUs (AMD EPYC, Intel Xeon).", "r²SCAN optical spectrum in VASP, 4 runs (99 to 102 atoms): 416 to 697 s each on 16 vCPUs (AMD EPYC, Intel Xeon).", "melt and quench on the learned potential PET-MAD-S 1.6, 2 runs (101 atoms): 4,122 to 4,444 s each on 4 vCPUs (AMD EPYC, Intel Xeon)."]}